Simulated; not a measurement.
{"formula": "Pt4Si", "space_group": "I4/m", "property": "orbital make-up of the electronic states", "method": {"name": "r²SCAN, with Löwdin's projections of the states", "program": "our DFT code", "known_error": "In our tests on 61 crystals, our DFT code and VASP agreed within 0.05 eV on a centre and 1 point on a share nine times in ten, but another choice of orbitals often changes a share by 10 to 60% of itself, and typically moves a centre by 0.1 eV, or by 0.3 for an early metal's d and 0.7 for a metal's p."}, "notes": ["Our DFT code projects the states on free atoms' orbitals, made orthogonal by Löwdin's method, and our own script averages over energy, so counts and shares are approximate.", "A shell's centre is the mean energy of the middle 80% of its filled states, over all its element's atoms, and its marks are the means around their 10% and 90% points. Its count includes its share of the bonds, so a formally empty shell has one too.", "Energies are from the Fermi level, and states are counted down to −12 eV, or −17 for Si 3p. A shell may have gaps between its marks, so its centre is a mean and needn't be a level. Weight in a distant band can pull a mark far out, and the centre too.", "Densities of states are of both spins, and are converged to about 5%, except beside narrow peaks and in dips. Those at the Fermi level are averaged over about 0.1 eV, so beside a steep edge they take in its tail.", "The rest of the states lies in shells that aren't named, such as most elements' outer s, or in no orbital, as between the atoms. Most metals' empty p shells aren't projected on, so their neighbours' counts and shares take in part of that weight.", "These states are calculated without spin–orbit coupling, which would split Pt 5d."], "values": {"filled_shells": {"Pt 5d": {"electrons_per_atom": 9.0, "centre_eV": -3.45, "lower_mark_eV": -6.2, "upper_mark_eV": -0.9}, "Si 3p": {"electrons_per_atom": 2.7, "centre_eV": -5.93, "lower_mark_eV": -9.0, "upper_mark_eV": -1.9}}, "states_at_the_fermi_level_per_eV_per_atom": 0.47, "mean_states_per_eV_per_atom_in_ranges_from_the_fermi_level": {"−1.5 to 0 eV": 1.11, "−0.3 to 0 eV": 0.52, "0 to 0.3 eV": 0.46, "0 to 1.5 eV": 0.36}, "shares_at_the_fermi_level_percent": {"Pt 5d": 74, "Si 3p": 9, "the rest": 17}, "states_at_the_fermi_level_per_eV_per_atom_of_its_element": {"Pt 5d": 0.44, "Si 3p": 0.2}}, "structure": {"cell": {"a": 7.292, "c": 2.79}, "sites": [["Pt", "8h", 0.2291, 0.4308, 0], ["Si", "2a", 0, 0, 0]], "relaxed_in": "r²SCAN", "starting_structure": "a calculated one from the Alexandria database"}, "ground_state": {"method": "r²SCAN", "program": "our DFT code", "energy_above_hull_meV_per_atom": 114, "magnetic_order": "none"}, "notes_on_the_results": {"notes": ["Within 1.5 eV of the Fermi level the density of states, per eV and atom and averaged over about 0.1 eV, is highest (1.80) at −0.90 eV. It stays above half of that from −1.48 to −0.53 eV. Within 1.5 eV of the Fermi level it is lowest (0.31) at +1.45 eV."]}, "run_times": {"this_property": ["Our DFT code, r²SCAN single point with density of states (5 atoms, 14×14×14 k-mesh, 25×25×25 k-mesh for the density of states): 27 s on 16 vCPUs (AMD EPYC)."]}}